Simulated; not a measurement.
{"molecule": "GeMe2Cl", "what": "The cross section and rate for the ionisation of chlorodimethylgermanium by electrons, with its polarisability, in the gas", "formula": "C2H6ClGe", "ligands": {"Me": "methyl"}, "about": "Each species is calculated as one molecule in vacuum, in its lowest form found. Molecules are chosen to fill series, and some have never been made.", "series": ["The ions of MMe2Cl, in the gas", "The ions of GeClX2, in the gas", "The ions of GeMe2X, in the gas", "The ions of GeMeₙCl, in the gas", "The ions of GeMe₃₋ₙClₙ, in the gas", "The ions of GeMe2Clₙ, in the gas"], "method": {"structure": "The lowest form found of the neutral, a doublet, from starts that the learned potential OrbMol-v2 proposed. It was relaxed in ωB97X-D3(BJ), in PySCF.", "cross_section": "The binary-encounter-Bethe (BEB) model of Kim and Rudd (Phys. Rev. A 50, 3954), a formula with no fitted constant, on the binding and kinetic energies of Hartree–Fock orbitals from PySCF 2.15.1. Those are in def2-TZVP. The level with the largest share (95%) of the orbital that ωB97X-D3(BJ)'s ion lacks is moved to ωB97M-V's vertical ionisation energy, as is any that lies above that, and the others keep Hartree–Fock's energies, which are often too deep. The rates depend strongly on those levels, so they're rougher than the peak. It's the total over all the ions that a collision gives, but leaves out excitation followed by autoionisation. Orbitals of like energies are listed together. Atoms beyond Ne have that basis uncontracted, and SBKJC core potentials, after Huo and Kim (Chem. Phys. Lett. 319, 576). Ionisation from those cores is left out.", "on_G₀W₀'s_levels": "The same sum, on ωB97X-D3(BJ)'s orbitals in that basis, with their binding energies from PySCF's G₀W₀ (density-fitted, by analytic continuation), and with no level moved. Each estimates a band of the photoelectron spectrum, without spin–orbit coupling, though beyond about 20 eV a real band often breaks up into satellites. Levels that DFT puts deeper than 40 eV only keep DFT's energies, and are marked so. A level's make-up is Löwdin's, in the free atoms' orbitals. Each spin has levels of its own, which only roughly stand for the ion's multiplets.", "dipole_and_polarisability": "ωB97M-V without its VV10 term, in PySCF, with all electrons in x2c-TZVPPall and diffuse functions. The polarisability is the electronic part alone, from the dipole in small static fields."}, "checks_against_measurements": ["On 13 measured peak cross sections of main-group molecules (etchants, CO2 and halides of Si, Ga, Ge and Sn), BEB on Hartree–Fock's levels is off by a mean of 1.54 Å² (20.6%), and it misses the limits that were set beforehand (20% in values, 50% in their differences, and 85% of those with the right sign). Its mean signed error is -9.8%, and its largest is 3.71 Å². Its differences between related molecules are 38% off, and 10 of the 11 that are clearly not zero have the right sign. On those 13, BEB on G₀W₀'s levels is off by 22.7%, and misses the limits too. On 7 more (alcohols, oxides of nitrogen and C2H2), which are too few to judge, the two are off by 12.5% and 20.6%, or 16.1% and 19.5% with a rough value for SiMe4.", "The rates, and the cross sections away from the peak, aren't checked.", "On 240 measured photoelectron bands up to 20 eV, of 50 small closed-shell molecules with no metal (matched in order), G₀W₀ is off by a mean of 0.24 eV (1.6%) and at most 1.0 eV, which passes the limit of 3% that was set beforehand. On 58 measured first bands of closed shells, many with heavy atoms, G₀W₀ is off by a mean of 0.15 eV (1.3%) and at most 0.5 eV, which passes the limit of 3% that was set beforehand. Radicals' aren't checked.", "On 16 measured polarisabilities (of hydrides, halides, three metallocenes and OsO4), ωB97M-V is off by a mean of 0.31 Å³ (3.6%), which passes the limit of 6% that was set beforehand, as do its trends. It had no case like this one, so this counts as unchecked."], "vertical_ionisation_energy_eV": {"ωB97M-V": 7.98, "PBE0-D3(BJ)": 7.99, "r²SCAN-D4": 8.02, "B2GP-PLYP-D3(BJ)": 7.97, "CCSD(T)": 8.02}, "Hartree–Fock_orbitals_[binding_eV,kinetic_eV,electrons]": [[8.8, 19.5, 1, "moved to the ionisation energy"], [11.0, 26.4, 1], [11.4, 26.4, 1], [12.1, 22.4, 1], [12.5, 22.8, 3], [13.0, 23.5, 2], [15.4, 25.9, 4], [15.8, 24.4, 4], [17.2, 18.2, 1], [18.4, 17.2, 1], [25.6, 33.2, 2], [26.2, 30.0, 2], [29.0, 14.0, 2], [305.6, 435.9, 4]], "BEB_cross_section_Å²": {"8 eV": 0.00256, "10 eV": 0.311, "12 eV": 0.676, "15 eV": 1.99, "20 eV": 4.93, "30 eV": 8.96, "50 eV": 12.0, "70 eV": 12.5, "100 eV": 11.9, "200 eV": 9.1, "500 eV": 5.19, "1000 eV": 3.1}, "its_peak": {"eV": 68, "Å²": 12.5}, "BEB_rate_coefficient_for_Maxwellian_electrons_m³_per_s": {"kT = 2 eV": {"value": 4.5e-16, "with_the_methods'_highest_and_lowest_ionisation_energies": [4.4e-16, 4.5e-16]}, "kT = 3 eV": {"value": 3e-15, "with_the_methods'_highest_and_lowest_ionisation_energies": [3e-15, 3.1e-15]}, "kT = 5 eV": {"value": 1.8e-14, "with_the_methods'_highest_and_lowest_ionisation_energies": [1.8e-14, 1.8e-14]}, "kT = 10 eV": {"value": 9.1e-14, "with_the_methods'_highest_and_lowest_ionisation_energies": [9.1e-14, 9.1e-14]}}, "on_G₀W₀'s_levels": {"G₀W₀_levels_[binding_eV,kinetic_eV,electrons,make-up]": [[8.3, 20.3, 1, "51% Ge 4p"], [10.6, 26.9, 1, "47% Cl 3p, 39% C 2p"], [10.8, 26.8, 1, "58% Cl 3p, 32% C 2p"], [11.4, 22.4, 1, "92% Cl 3p"], [11.7, 22.4, 1, "86% Cl 3p"], [12.0, 23.7, 2, "53% Cl 3p, 26% C 2p"], [12.1, 24.1, 1, "38% C 2p, 37% Cl 3p"], [12.4, 24.1, 1, "59% Cl 3p, 21% C 2p"], [14.5, 26.3, 4, "59% C 2p, 36% H 1s"], [14.9, 24.5, 4, "57% C 2p, 33% H 1s"], [16.2, 18.5, 1, "33% C 2p, 32% Ge 4s"], [16.8, 18.0, 1, "37% Ge 4s, 31% C 2p"], [22.6, 34.1, 2, "52% C 2s, 38% H 1s"], [23.0, 30.1, 2, "48% C 2s, 32% H 1s"], [24.5, 14.1, 2, "80% Cl 3s"], [279.6, 435.5, 4, "99% C 1s", "DFT's"]], "BEB_cross_section_Å²": {"10 eV": 0.243, "12 eV": 0.719, "15 eV": 2.37, "20 eV": 5.76, "30 eV": 10.2, "50 eV": 13.4, "70 eV": 13.7, "100 eV": 13.0, "200 eV": 9.88, "500 eV": 5.59, "1000 eV": 3.34}, "its_peak": {"eV": 66, "Å²": 13.8}, "BEB_rate_coefficient_for_Maxwellian_electrons_m³_per_s": {"kT = 2 eV": 4.6e-16, "kT = 3 eV": 3.4e-15, "kT = 5 eV": 2.1e-14, "kT = 10 eV": 1e-13}, "agreement": "Its first level, at 8.25 eV, is 3% above ωB97M-V's vertical ionisation energy. Its peak is 10% above that on Hartree–Fock's levels, and its rate at kT = 3 eV is 12% above theirs."}, "in_ωB97M-V": {"dipole_moment_D": 2.74, "mean_polarisability_Å³": 11.1}, "atoms_in_ωB97X-D3(BJ)_Å": "Ge 0.000 0.000 0.000; C 0.931 0.121 -1.718; H 0.250 -0.127 -2.534; H 1.290 1.146 -1.844; H 1.782 -0.559 -1.737; C -1.430 1.328 0.167; H -1.003 2.319 -0.007; H -1.862 1.296 1.167; H -2.209 1.134 -0.572; Cl 1.473 0.531 1.512", "run_times": ["ωB97X-D3(BJ) relaxations of a neutral species, with its vibrations, and its single points in four functionals and with spin–orbit coupling, and its ions at that structure, its Hartree–Fock orbitals and its dipole in small fields, in PySCF (10 atoms): 806 s on 4 vCPUs (AMD EPYC).", "ωB97X-D3(BJ) single points of a neutral and its cation, with the neutral's Hartree–Fock orbitals and G0W0 levels, in PySCF (10 atoms): 116 s on 4 vCPUs (Intel Xeon)."]}